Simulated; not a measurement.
{"material": "amorphous Si₀.₈Al₀.₂O₁.₉ on monolayer MoTe₂", "family": "amorphous insulators on monolayer channels", "design": {"channel": "MoTe2", "host": "Si", "guest": "Al", "share": 0.2, "nitrogen": 0}, "what": "one periodic stack of amorphous Si₀.₈Al₀.₂O₁.₉ and monolayer MoTe₂, with two interfaces", "formula": "Al12Mo12H8O118Si48Te24", "method": "A stack is periodic, with one perfect trigonal prismatic sheet of 12 formula units between the two faces of a film of the insulator. The film was melted and quenched alone by the learned potential PET-MAD, with every mass set to 25 u, and four hydrogens on each face, which extra anions balance (two H₂O in an oxide). Restraints kept it within 21 Å, the anions apart, and each hydrogen on an anion near its face. That potential, with D3's dispersion, laid the sheet on the film and set the stack's height. Then r²SCAN+rVV10 relaxed its atoms for up to about eight steps at Γ, and r²SCAN at one other k-point lined up the sheet and the film's middle by the potentials at their atoms. The insulator's edges are medians over 6 cells of the glass alone, which PET-MAD quenched and r²SCAN relaxed. They are from PBE0 with 1/ε∞ of exact exchange, in one snapshot of PET-MAD's zero-point and 300 K vibrations. The sheet is cut from the 2H crystal, as r²SCAN+rVV10 relaxes that. Its edges are the free sheet's in HSE06, each moved as spin–orbit coupling moves r²SCAN's. The code is our DFT code, but for the crystal, the spin–orbit shifts and the glass's ε∞, which are VASP's.", "check_against_measurements": {"summary": "This method failed its check, against 20 barriers for holes by photoemission on MoS₂ and WS₂ of one or more layers. A change of insulator was 1.31 eV off (root mean square), where 0.5 was allowed and predicting no change gives 1.28. The values were 1.0 eV off, and the worst, one each of TiO₂ and ZnO, 2.5 eV. Three changes of channel on silica were 0.95 eV off, against 0.57. Six conduction edges by internal photoemission were from 0.4 eV too low to 1.4 eV too high. These figures are from before hydrogen was tethered to the anions in the melt. The channel's gap, which the barrier for electrons subtracts, is unchecked, as are the density, the permittivity and the bonds.", "properties": {}}, "caveats": ["The barriers rest on the dipoles of the film's faces, which the potential and the assumed amount of hydrogen set, and the standard errors leave that out. The potential feels no long-range field, and nothing keeps a film unpolarised. So a stack's barriers are for the film's middle, between faces whose own can differ by 2 eV. An insulator that is grown on a sheet may meet it quite differently, and its screening of the sheet's gap isn't included.", "A stack has a gap if r²SCAN gives it over 0.3 eV at its one k-point. The others are averaged in, and the mean is unsound if they are the majority.", "By our own rule, a cell is partly crystallised if its cations' strongest Bragg peak is over half a perfect crystal's. Glassy ones have 0.15 to 0.4 of it, and some lie between.", "The hybrid's gaps of these glasses can miss those of real films by about 2 eV either way. Silica's is 9.9 eV against a measured 8.9 (Afanas'ev and Stesmans, 2000).", "The quick quench leaves defects in some films, such as molecules of water, or silicon with under four anions."], "against_photoemission": "This very pair wasn't compared. In the check's SiO₂ on multilayer MoTe₂, the insulator's conduction edge over the channel's valence edge is 0.28 eV below one group's measured value. This design may miss by another amount.", "this_stack": {"electron_barrier_ev": 1.478, "hole_barrier_ev": 6.124, "r2scan_gap_at_one_k_point_ev": 1.529}, "mean_of_all_stacks": {"electron_barrier_ev": 2.164, "hole_barrier_ev": 5.44, "percent_with_a_gap": 100.0}, "partly_crystallised": false, "strongest_bragg_peak_of_the_cations": 0.255, "closest_pair_across_without_hydrogen": {"atoms": "Te–O", "angstrom": 3.25}, "hydrogens_on_no_anion": 0, "oxygens_with_two_or_more_hydrogens": 0, "silicons_with_under_four_anions": 0, "quench_ps": 14.1, "structure_from_learned_potential": {"lattice_angstrom": [[12.271, 0.0, 0.0], [-6.135, 10.627, 0.0], [0.0, 0.0, 29.708]], "sites_fractional": [["Mo", 0.164, 0.6641, 0.0584], ["Te", 0.8299, 0.3298, 0.9983], ["Te", 0.8311, 0.329, 0.1187], ["Mo", 0.3301, 0.9959, 0.0577], ["Te", 0.9963, 0.6621, 0.9981], ["Te", 0.9976, 0.6634, 0.1193], ["Mo", 0.1623, 0.161, 0.0566], ["Te", 0.8308, 0.8287, 0.9975], ["Te", 0.83, 0.8297, 0.1188], ["Mo", 0.3322, 0.4972, 0.0572], ["Te", 0.9958, 0.1623, 0.9966], ["Te", 0.9976, 0.1622, 0.1179], ["Mo", 0.4966, 0.8294, 0.0575], ["Te", 0.1652, 0.4982, 0.9983], ["Te", 0.1655, 0.4966, 0.1182], ["Mo", 0.4971, 0.3283, 0.0575], ["Te", 0.1632, 0.9937, 0.997], ["Te", 0.164, 0.997, 0.1182], ["Mo", 0.6636, 0.6625, 0.0581], ["Te", 0.3311, 0.3294, 0.9966], ["Te", 0.3284, 0.3277, 0.116], ["Mo", 0.8303, 0.9959, 0.0578], ["Te", 0.4988, 0.6635, 0.997], ["Te", 0.4965, 0.6628, 0.1179], ["Mo", 0.6635, 0.1627, 0.0584], ["Te", 0.3293, 0.8286, 0.9971], ["Te", 0.3309, 0.8302, 0.1181], ["Mo", 0.8304, 0.4962, 0.059], ["Te", 0.4975, 0.1619, 0.9972], ["Te", 0.496, 0.162, 0.1186], ["Mo", 0.9972, 0.8295, 0.0584], ["Te", 0.6644, 0.4949, 0.9981], ["Te", 0.6617, 0.4953, 0.1187], ["Mo", 0.9975, 0.3292, 0.0581], ["Te", 0.6639, 0.9966, 0.9975], ["Te", 0.6634, 0.9953, 0.1183], ["O", 0.8111, 0.7645, 0.5643], ["O", 0.4937, 0.817, 0.6457], ["O", 0.4053, 0.2879, 0.5916], ["O", 0.862, 0.8196, 0.3484], ["O", 0.659, 0.3931, 0.8545], ["O", 0.81, 0.1369, 0.8619], ["O", 0.9468, 0.9354, 0.4987], ["O", 0.4902, 0.2468, 0.7847], ["O", 0.6216, 0.1812, 0.4711], ["O", 0.3988, 0.8996, 0.4567], ["Si", 0.0178, 0.1285, 0.2867], ["O", 0.3878, 0.2963, 0.2939], ["Si", 0.3154, 0.8046, 0.7657], ["Si", 0.1648, 0.0116, 0.8461], ["O", 0.7756, 0.5802, 0.5124], ["Si", 0.1926, 0.4623, 0.6691], ["O", 0.5009, 0.9882, 0.3775], ["O", 0.1553, 0.813, 0.2865], ["O", 0.1271, 0.2901, 0.4092], ["Si", 0.7719, 0.526, 0.8719], ["Si", 0.6539, 0.2191, 0.6642], ["O", 0.842, 0.7044, 0.7489], ["Si", 0.262, 0.585, 0.5409], ["O", 0.266, 0.5217, 0.3613], ["Si", 0.9309, 0.565, 0.6364], ["Si", 0.5261, 0.3139, 0.736], ["O", 0.6351, 0.4006, 0.4476], ["O", 0.3196, 0.676, 0.5845], ["O", 0.3578, 0.8387, 0.8702], ["O", 0.2258, 0.6764, 0.4145], ["Si", 0.5167, 0.0676, 0.3324], ["O", 0.9711, 0.8451, 0.4253], ["O", 0.7626, 0.1188, 0.5172], ["O", 0.2182, 0.1523, 0.8256], ["Si", 0.27, 0.1723, 0.5792], ["O", 0.2329, 0.6941, 0.802], ["O", 0.7103, 0.2307, 0.8021], ["O", 0.472, 0.7761, 0.4222], ["Si", 0.5797, 0.7123, 0.2686], ["Si", 0.3439, 0.7312, 0.6354], ["O", 0.5798, 0.3374, 0.5226], ["O", 0.487, 0.6686, 0.8142], ["O", 0.1677, 0.1335, 0.6973], ["O", 0.6258, 0.4613, 0.7366], ["O", 0.1592, 0.0693, 0.454], ["O", 0.2964, 0.6761, 0.4974], ["Al", 0.7859, 0.5413, 0.7285], ["O", 0.3294, 0.6887, 0.2942], ["O", 0.7074, 0.5989, 0.8986], ["O", 0.2755, 0.4409, 0.2837], ["Si", 0.4179, 0.8226, 0.2683], ["O", 0.0382, 0.4481, 0.4015], ["Si", 0.3857, 0.9686, 0.8446], ["O", 0.3589, 0.3137, 0.3773], ["O", 0.3069, 0.3031, 0.4888], ["O", 0.9568, 0.2532, 0.5858], ["O", 0.9343, 0.5989, 0.2864], ["Al", 0.9554, 0.2661, 0.8578], ["O", 0.8033, 0.2757, 0.6769], ["O", 0.4934, 0.6246, 0.3113], ["O", 0.224, 0.7974, 0.7258], ["O", 0.7037, 0.8743, 0.5184], ["O", 0.9026, 0.2781, 0.7566], ["O", 0.12, 0.6426, 0.8815], ["O", 0.533, 0.0887, 0.8509], ["O", 0.296, 0.5921, 0.8688], ["O", 0.1159, 0.8971, 0.6769], ["Si", 0.3409, 0.7454, 0.4501], ["O", 0.8672, 0.0106, 0.5661], ["Si", 0.0591, 0.6935, 0.3153], ["O", 0.0845, 0.2586, 0.8418], ["O", 0.8995, 0.2132, 0.3707], ["Si", 0.5176, 0.9276, 0.4227], ["O", 0.1552, 0.1998, 0.5738], ["Si", 0.8964, 0.3317, 0.4004], ["O", 0.5418, 0.6296, 0.2232], ["O", 0.8567, 0.2618, 0.4489], ["O", 0.9907, 0.0257, 0.6409], ["O", 0.0114, 0.3762, 0.9056], ["Si", 0.1576, 0.5657, 0.3785], ["Al", 0.7964, 0.1201, 0.3192], ["O", 0.7267, 0.7729, 0.2775], ["O", 0.1615, 0.4302, 0.6168], ["O", 0.2821, 0.6147, 0.6717], ["O", 0.3443, 0.8359, 0.2263], ["O", 0.5803, 0.2407, 0.7048], ["O", 0.0246, 0.7418, 0.3608], ["O", 0.8451, 0.4642, 0.7623], ["Si", 0.6382, 0.4794, 0.4956], ["Al", 0.9856, 0.4988, 0.8808], ["O", 0.3673, 0.9395, 0.7912], ["O", 0.8579, 0.4957, 0.9054], ["Si", 0.0086, 0.9764, 0.4484], ["Si", 0.3781, 0.4564, 0.4896], ["O", 0.2853, 0.8245, 0.6417], ["O", 0.0869, 0.8887, 0.8146], ["O", 0.1136, 0.6037, 0.3336], ["O", 0.8449, 0.8502, 0.8059], ["Si", 0.8266, 0.8871, 0.3095], ["O", 0.6326, 0.98, 0.5851], ["O", 0.9476, 0.9775, 0.2769], ["Si", 0.2594, 0.2768, 0.7157], ["O", 0.3528, 0.4975, 0.4416], ["Al", 0.0054, 0.1436, 0.5913], ["Si", 0.614, 0.9548, 0.6394], ["Si", 0.5491, 0.7945, 0.7823], ["Si", 0.7299, 0.9994, 0.5471], ["Si", 0.2924, 0.3244, 0.2659], ["O", 0.3626, 0.3739, 0.2171], ["O", 0.4361, 0.7907, 0.7513], ["O", 0.6615, 0.133, 0.3166], ["O", 0.0585, 0.6646, 0.6619], ["O", 0.3324, 0.5045, 0.532], ["O", 0.1521, 0.2026, 0.2598], ["Si", 0.2087, 0.2782, 0.8166], ["Al", 0.2804, 0.9171, 0.2553], ["O", 0.2779, 0.1057, 0.5324], ["Si", 0.4485, 0.2907, 0.3425], ["Si", 0.7865, 0.6204, 0.567], ["O", 0.4099, 0.1787, 0.4583], ["O", 0.9374, 0.3948, 0.8316], ["O", 0.3298, 0.414, 0.8311], ["Si", 0.9091, 0.7499, 0.3827], ["O", 0.4528, 0.1557, 0.3395], ["O", 0.7688, 0.969, 0.3301], ["Si", 0.0121, 0.1723, 0.3868], ["O", 0.532, 0.5166, 0.4948], ["Si", 0.1288, 0.0278, 0.6598], ["O", 0.65, 0.7801, 0.75], ["O", 0.3969, 0.2948, 0.7141], ["O", 0.5993, 0.066, 0.661], ["O", 0.2609, 0.3864, 0.6849], ["Si", 0.3426, 0.5711, 0.3118], ["O", 0.9523, 0.0538, 0.4215], ["O", 0.0566, 0.4088, 0.6938], ["Si", 0.0381, 0.4057, 0.5885], ["Al", 0.2837, 0.3919, 0.3979], ["O", 0.8696, 0.6293, 0.8365], ["O", 0.292, 0.0132, 0.8643], ["Al", 0.9306, 0.7702, 0.808], ["Si", 0.5522, 0.2581, 0.4739], ["Si", 0.8479, 0.3512, 0.7859], ["Al", 0.6755, 0.0786, 0.8305], ["O", 0.8768, 0.9233, 0.7179], ["Si", 0.73, 0.144, 0.4676], ["Si", 0.1716, 0.7996, 0.6763], ["O", 0.7424, 0.9561, 0.6555], ["O", 0.7994, 0.6124, 0.3973], ["Si", 0.8351, 0.8808, 0.534], ["O", 0.1091, 0.4905, 0.5436], ["Si", 0.9223, 0.2828, 0.7028], ["O", 0.6151, 0.9286, 0.8084], ["O", 0.9215, 0.1806, 0.2802], ["O", 0.2862, 0.0451, 0.231], ["Si", 0.4006, 0.5579, 0.8502], ["O", 0.6632, 0.0151, 0.4389], ["Si", 0.2516, 0.6929, 0.8562], ["Al", 0.5872, 0.2521, 0.8262], ["Al", 0.5654, 0.3489, 0.5896], ["O", 0.9331, 0.1591, 0.6901], ["O", 0.9062, 0.6321, 0.5926], ["Al", 0.7155, 0.4526, 0.3882], ["O", 0.2003, 0.2865, 0.7626], ["Si", 0.8785, 0.0129, 0.6788], ["O", 0.2222, 0.0641, 0.6179], ["O", 0.5916, 0.3965, 0.3515], ["O", 0.4788, 0.5635, 0.8945], ["O", 0.6312, 0.2734, 0.6178], ["O", 0.8214, 0.5251, 0.6724], ["Si", 0.7947, 0.8125, 0.7553], ["O", 0.7973, 0.3699, 0.384], ["O", 0.0557, 0.14, 0.3402], ["O", 0.5514, 0.8298, 0.2616], ["O", 0.6544, 0.5134, 0.5867], ["O", 0.9551, 0.4585, 0.6126], ["Si", 0.2822, 0.1616, 0.483], ["O", 0.4255, 0.9509, 0.2953], ["O", 0.0782, 0.9998, 0.8903], ["H", 0.4024, 0.3274, 0.2071], ["H", 0.2236, 0.0664, 0.2396], ["H", 0.8984, 0.6377, 0.2682], ["H", 0.4808, 0.54, 0.2225], ["H", 0.0958, 0.4025, 0.9157], ["H", 0.7542, 0.6887, 0.8946], ["H", 0.0335, 0.045, 0.8865], ["H", 0.5589, 0.5647, 0.8929]]}, "structure_after_r2scan": {"lattice_angstrom": [[12.271, 0.0, 0.0], [-6.135, 10.627, 0.0], [0.0, 0.0, 29.708]], "sites_fractional": [["Mo", 0.1747, 0.5967, 0.0597], ["Te", 0.838, 0.2614, 0.9997], ["Te", 0.84, 0.2619, 0.1202], ["Mo", 0.3404, 0.9297, 0.0594], ["Te", 0.0084, 0.5958, 0.9995], ["Te", 0.0081, 0.5968, 0.1203], ["Mo", 0.1714, 0.0931, 0.0587], ["Te", 0.8415, 0.7638, 0.9994], ["Te", 0.8407, 0.7628, 0.1195], ["Mo", 0.3419, 0.4291, 0.0587], ["Te", 0.0061, 0.0965, 0.9985], ["Te", 0.0071, 0.0958, 0.1201], ["Mo", 0.5081, 0.7625, 0.0592], ["Te", 0.1754, 0.4299, 1.0], ["Te", 0.175, 0.4292, 0.1197], ["Mo", 0.5092, 0.2614, 0.0592], ["Te", 0.1743, 0.9284, 0.998], ["Te", 0.1734, 0.9286, 0.12], ["Mo", 0.6739, 0.5947, 0.0591], ["Te", 0.3411, 0.2608, 0.9984], ["Te", 0.3403, 0.2599, 0.1178], ["Mo", 0.8402, 0.9308, 0.0594], ["Te", 0.5087, 0.5963, 0.9986], ["Te", 0.5073, 0.5946, 0.1189], ["Mo", 0.6721, 0.094, 0.0599], ["Te", 0.3409, 0.7627, 0.9988], ["Te", 0.3418, 0.7626, 0.1198], ["Mo", 0.8407, 0.4298, 0.0599], ["Te", 0.5073, 0.0947, 0.9985], ["Te", 0.5067, 0.0949, 0.1205], ["Mo", 0.0089, 0.7632, 0.0593], ["Te", 0.6746, 0.4283, 0.9988], ["Te", 0.6737, 0.429, 0.1202], ["Mo", 0.0067, 0.2619, 0.0596], ["Te", 0.6733, 0.9292, 0.9985], ["Te", 0.6733, 0.9281, 0.1204], ["O", 0.8111, 0.7772, 0.5631], ["O", 0.4933, 0.8271, 0.6463], ["O", 0.4037, 0.2953, 0.5909], ["O", 0.8624, 0.8386, 0.3499], ["O", 0.6584, 0.4019, 0.8511], ["O", 0.8101, 0.1452, 0.8604], ["O", 0.9545, 0.959, 0.5009], ["O", 0.4898, 0.2497, 0.7827], ["O", 0.6203, 0.1957, 0.4696], ["O", 0.4019, 0.9158, 0.4592], ["Si", 0.0151, 0.1458, 0.2881], ["O", 0.3899, 0.3223, 0.2921], ["Si", 0.3162, 0.8155, 0.764], ["Si", 0.168, 0.0253, 0.8465], ["O", 0.7758, 0.5923, 0.5118], ["Si", 0.1905, 0.4732, 0.6684], ["O", 0.4953, 0.0134, 0.3804], ["O", 0.1404, 0.816, 0.2841], ["O", 0.1262, 0.3085, 0.4101], ["Si", 0.7677, 0.5332, 0.8715], ["Si", 0.6527, 0.2304, 0.6624], ["O", 0.8405, 0.7153, 0.7476], ["Si", 0.2643, 0.5984, 0.5409], ["O", 0.2614, 0.5406, 0.3632], ["Si", 0.9298, 0.5757, 0.6359], ["Si", 0.5249, 0.3229, 0.7355], ["O", 0.6345, 0.416, 0.4467], ["O", 0.3217, 0.6885, 0.5844], ["O", 0.3582, 0.8478, 0.8676], ["O", 0.223, 0.6948, 0.4167], ["Si", 0.5102, 0.0852, 0.3331], ["O", 0.9622, 0.8601, 0.4279], ["O", 0.7563, 0.1299, 0.5174], ["O", 0.2218, 0.166, 0.8256], ["Si", 0.2682, 0.1815, 0.5774], ["O", 0.2333, 0.7041, 0.7994], ["O", 0.712, 0.2403, 0.8004], ["O", 0.4696, 0.7944, 0.4199], ["Si", 0.5735, 0.7322, 0.2719], ["Si", 0.3438, 0.7427, 0.6355], ["O", 0.5769, 0.3497, 0.5214], ["O", 0.4877, 0.68, 0.8108], ["O", 0.1739, 0.1467, 0.6923], ["O", 0.6285, 0.4687, 0.7373], ["O", 0.1594, 0.086, 0.4519], ["O", 0.3026, 0.6904, 0.4975], ["Al", 0.7885, 0.5524, 0.7295], ["O", 0.3219, 0.7043, 0.295], ["O", 0.6934, 0.5886, 0.9017], ["O", 0.2705, 0.4565, 0.287], ["Si", 0.4115, 0.8406, 0.27], ["O", 0.036, 0.4661, 0.4043], ["Si", 0.3871, 0.9783, 0.8428], ["O", 0.3569, 0.3334, 0.3762], ["O", 0.3093, 0.3188, 0.4873], ["O", 0.9574, 0.2669, 0.5831], ["O", 0.9121, 0.6127, 0.298], ["Al", 0.9559, 0.2747, 0.8588], ["O", 0.8011, 0.2867, 0.6764], ["O", 0.488, 0.644, 0.3148], ["O", 0.2234, 0.8082, 0.7243], ["O", 0.7069, 0.8885, 0.5165], ["O", 0.9032, 0.2867, 0.7553], ["O", 0.119, 0.653, 0.8783], ["O", 0.5349, 0.0968, 0.8489], ["O", 0.296, 0.6019, 0.8653], ["O", 0.1142, 0.9063, 0.6748], ["Si", 0.3422, 0.7624, 0.4506], ["O", 0.8642, 0.0237, 0.5666], ["Si", 0.0512, 0.7091, 0.3182], ["O", 0.0825, 0.2661, 0.8407], ["O", 0.8983, 0.2311, 0.3722], ["Si", 0.5165, 0.9463, 0.4227], ["O", 0.1546, 0.2113, 0.5729], ["Si", 0.8952, 0.3485, 0.4019], ["O", 0.5324, 0.6535, 0.2261], ["O", 0.8565, 0.2778, 0.4505], ["O", 0.9901, 0.0356, 0.6388], ["O", 0.0109, 0.3853, 0.9054], ["Si", 0.1543, 0.5838, 0.3807], ["Al", 0.7919, 0.1361, 0.3202], ["O", 0.7202, 0.7901, 0.2807], ["O", 0.1607, 0.4422, 0.6158], ["O", 0.28, 0.6254, 0.6711], ["O", 0.3404, 0.8555, 0.2278], ["O", 0.5733, 0.2503, 0.701], ["O", 0.0311, 0.7685, 0.364], ["O", 0.8506, 0.4755, 0.7618], ["Si", 0.6378, 0.4928, 0.495], ["Al", 0.9875, 0.5075, 0.8813], ["O", 0.3682, 0.9502, 0.7891], ["O", 0.857, 0.5033, 0.9027], ["Si", 0.0078, 0.9949, 0.4493], ["Si", 0.3794, 0.4718, 0.4889], ["O", 0.2857, 0.8365, 0.6405], ["O", 0.085, 0.9023, 0.8154], ["O", 0.108, 0.621, 0.3364], ["O", 0.8439, 0.8664, 0.8034], ["Si", 0.8234, 0.9044, 0.3114], ["O", 0.6264, 0.9834, 0.5838], ["O", 0.9438, 0.9945, 0.2787], ["Si", 0.257, 0.2864, 0.7146], ["O", 0.3532, 0.5149, 0.4416], ["Al", 0.0053, 0.1575, 0.5908], ["Si", 0.6128, 0.9644, 0.6385], ["Si", 0.5494, 0.8053, 0.7793], ["Si", 0.7268, 0.0098, 0.5463], ["Si", 0.2884, 0.3441, 0.2649], ["O", 0.3469, 0.4004, 0.2158], ["O", 0.4363, 0.802, 0.7481], ["O", 0.6556, 0.1467, 0.3181], ["O", 0.06, 0.6749, 0.6598], ["O", 0.3332, 0.5162, 0.5323], ["O", 0.1487, 0.2197, 0.2615], ["Si", 0.2048, 0.2864, 0.8145], ["Al", 0.2687, 0.9296, 0.2558], ["O", 0.2779, 0.1195, 0.5298], ["Si", 0.4464, 0.3116, 0.3406], ["Si", 0.7854, 0.6324, 0.5663], ["O", 0.4098, 0.1934, 0.4557], ["O", 0.9396, 0.403, 0.8313], ["O", 0.3251, 0.4266, 0.8234], ["Si", 0.9091, 0.7689, 0.384], ["O", 0.4491, 0.1759, 0.3387], ["O", 0.7682, 0.9876, 0.333], ["Si", 0.0104, 0.1902, 0.3879], ["O", 0.5333, 0.5323, 0.4942], ["Si", 0.1279, 0.0362, 0.6567], ["O", 0.6506, 0.792, 0.7463], ["O", 0.3973, 0.3128, 0.7155], ["O", 0.5993, 0.0776, 0.6588], ["O", 0.2578, 0.3969, 0.6844], ["Si", 0.3374, 0.5888, 0.3132], ["O", 0.9506, 0.073, 0.4235], ["O", 0.0533, 0.4205, 0.6919], ["Si", 0.0381, 0.4191, 0.5872], ["Al", 0.282, 0.4106, 0.3976], ["O", 0.8591, 0.6435, 0.8368], ["O", 0.2964, 0.026, 0.8621], ["Al", 0.9276, 0.7863, 0.8102], ["Si", 0.5512, 0.2729, 0.4721], ["Si", 0.8509, 0.3612, 0.7859], ["Al", 0.6765, 0.0875, 0.8291], ["O", 0.8786, 0.9349, 0.7159], ["Si", 0.7287, 0.1583, 0.4675], ["Si", 0.1713, 0.8102, 0.675], ["O", 0.7421, 0.9673, 0.654], ["O", 0.8015, 0.6291, 0.3975], ["Si", 0.8373, 0.8962, 0.534], ["O", 0.111, 0.506, 0.5428], ["Si", 0.9206, 0.2932, 0.7017], ["O", 0.6164, 0.9401, 0.8047], ["O", 0.9184, 0.1978, 0.2823], ["O", 0.2772, 0.064, 0.2377], ["Si", 0.399, 0.567, 0.8459], ["O", 0.6636, 0.0306, 0.4381], ["Si", 0.2511, 0.702, 0.854], ["Al", 0.5876, 0.2591, 0.8248], ["Al", 0.5642, 0.3597, 0.5886], ["O", 0.9335, 0.1715, 0.6865], ["O", 0.9038, 0.6435, 0.5924], ["Al", 0.7159, 0.4707, 0.3865], ["O", 0.1857, 0.2816, 0.7602], ["Si", 0.8788, 0.0238, 0.6771], ["O", 0.2169, 0.0673, 0.6137], ["O", 0.5901, 0.4151, 0.351], ["O", 0.4744, 0.5654, 0.8894], ["O", 0.6344, 0.2859, 0.6152], ["O", 0.8223, 0.5367, 0.6726], ["Si", 0.7947, 0.8233, 0.7533], ["O", 0.7949, 0.3847, 0.3852], ["O", 0.053, 0.156, 0.3418], ["O", 0.5473, 0.8515, 0.2668], ["O", 0.6523, 0.5246, 0.5852], ["O", 0.9532, 0.4698, 0.611], ["Si", 0.283, 0.1771, 0.4808], ["O", 0.4154, 0.965, 0.2985], ["O", 0.087, 0.0128, 0.8919], ["H", 0.3539, 0.3469, 0.1932], ["H", 0.2048, 0.0745, 0.2391], ["H", 0.8933, 0.6197, 0.2671], ["H", 0.4736, 0.5641, 0.222], ["H", 0.0815, 0.4018, 0.9247], ["H", 0.7444, 0.6734, 0.9127], ["H", 0.0545, 0.0695, 0.8935], ["H", 0.5539, 0.5645, 0.8898]]}, "definitions": "The barrier for holes is the channel's valence edge less the insulator's, and that for electrons is the insulator's conduction edge less the channel's. By our own rule, the glass's valence edge passes over one filled level for every 20 anions, which in oxides usually puts it 0.2 to 0.7 eV under the highest, and with nitrogen can put it further. Its conduction edge passes over up to as many empty levels that are spread over fewer than ten atoms.", "run_times": ["r²SCAN and HSE06 on the channel in our DFT code, 2 runs (3 to 12 atoms): 17 to 235 s each on 16 vCPUs (AMD EPYC, Intel Xeon).", "melt, quench and vibrations of the glass with PET-MAD, 6 runs (116 atoms): 2,184 to 2,346 s each on 4 vCPUs (AMD EPYC).", "r²SCAN relaxation of the glass in our DFT code, 6 runs (116 atoms): 107 to 225 s each on 16 vCPUs (AMD EPYC, Intel Xeon).", "levels of the glass in our DFT code, once with HSE06 and twice with dielectric-dependent PBE0, 6 runs (116 atoms): 189 to 423 s each on 16 vCPUs (AMD EPYC).", "melt and quench of the film with PET-MAD, 16 runs (186 atoms): 1,170 to 4,324 s each on 4 vCPUs (AMD EPYC, Intel Xeon).", "relaxation of the sheet on the film with PET-MAD and D3, 16 runs (222 atoms): 430 to 1,488 s each on 4 vCPUs (AMD EPYC, Intel Xeon).", "r²SCAN+rVV10 relaxation of the stack in our DFT code, 16 runs (222 atoms): 100 to 202 s each on 16 vCPUs (AMD EPYC, Intel Xeon)."]}